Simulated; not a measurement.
{"formula": "TiCoP", "space_group": "Pnma", "property": "vacancy", "of": {"defect": "P vacancy", "charge": 0}, "method": {"name": "r²SCAN supercell, relaxed in a fixed cell", "program": "dft", "known_error": "In 25 pure metals the vacancy's energy was 0.3 eV from the measured one on average and up to 1.1 eV off; no alloy or metallic compound was checked, and of magnetic compounds only two oxides, whose O vacancies were 0.3 and 0.9 eV too high."}, "notes": ["It is in a supercell of 72 atoms that repeats every 9.7 Å.", "In the compound the chemical potential of P is at most its element's, and wherever it is lower, the vacancy costs less by as much."], "values": {"formation_energy_with_its_atom_put_in_its_element_eV": 5.02, "the_same_with_no_atom_moved_eV": 5.41, "element_as": "black P (space group Cmce; measured enthalpies usually start from red P or else from white P, which lies higher)", "change_of_net_moment_muB": 0.0}, "structure": {"cell": {"a": 6, "b": 3.533, "c": 6.788}, "sites": [["Ti", "4c", 0.0234, 0.25, 0.179], ["Co", "4c", 0.1388, 0.25, 0.5626], ["P", "4c", 0.2678, 0.25, 0.8794]], "relaxed_in": "r²SCAN", "starting_structure": "a calculated one from the Materials Project"}, "ground_state": {"method": "r²SCAN", "program": "dft", "energy_above_hull_meV_per_atom": 0, "magnetic_order": "none"}, "notes_on_the_results": {"notes": ["Relaxing moves the nearest atoms: 4 Co by between 0.06 Å inwards and 0.06 Å outwards; 5 Ti by 0.02 to 0.18 Å inwards.", "A learned potential (PET-OMat) gave DFT its first guess, and found no other low minimum by pushing the atoms around this vacancy."]}, "run_times": {"this_property": ["The learned potential PET-OMat, relaxations of a supercell with a vacancy (71 atoms, 1 defect position): 30 s on 16 vCPUs (AMD EPYC).", "r²SCAN relaxation in a fixed cell, 2 runs (18 k-points): 69 s (72 atoms, 4 steps) and 79 s (71 atoms, 5 steps) on 16 vCPUs (AMD EPYC).", "r²SCAN single point, 4 runs (71 atoms): from 56 s (18 k-points) to 6.6 min (180 k-points) on 16 vCPUs (AMD EPYC), summing to 13 min.", "r²SCAN single point, 2 runs (12 atoms): 68 s (108 k-points) and 2.0 min (1,080 k-points) on 4 vCPUs.", "Together these used 4.4 vCPU-hours.", "Its runs, timed or not, include those on the perfect crystal, but not any shared ones behind its element's energy."]}}